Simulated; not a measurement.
{"material": "Mg(0001) on MgB-ended MgB₂(10−14) (aluminium diboride structure)", "family": "metal films on borides", "design": {"metal": "Mg(0001)", "substrate": "MgB2(10-14):MgB"}, "interface": "Mg(0001) on MgB-ended MgB₂(10−14) (aluminium diboride structure)", "metal_structure": "hcp", "model": "A clean film on a clean face, at 0 K. It is strained to a common cell with at least six of its atoms to a layer, and never to a smaller one or a multiple of that, even where the two lattices match, so it usually meets the face at many different sites. The work of adhesion is the work to part them, or twice the metal's surface energy if that is less. The contact angle follows from it by the Young–Dupré equation.", "method": "r²SCAN+rVV10 with PAW at 450 eV, in the DFT code. The learned potential PET-MAD searched for the face's reconstruction and the film's placing, and DFT relaxed the lowest that it found, with the ceramic's lower half held and the film's outer layers rigid. There is no dipole correction. Each material's crystal and surface energy, and an insulator's band edges, were calculated once beforehand, and aren't among this design's timed runs.", "check_against_measurements": {"summary": "The work of adhesion was compared with published wetting, mostly read at second hand (Samsonov 1973, Passerone 2006 and 2007, and others). Nearly all is of liquid drops, whose works were divided by 0.78, the median ratio of the liquids' measured tensions to the calculated surface energies. On 18 pairs, changes were 1.21 J/m² off, against 1.36 for predicting none. All 18 were calculated to wet fully, though 13 were measured at over 90°, perhaps on oxidised faces. Each value is then twice the metal's surface energy, whatever the substrate. With one disputed pair, Cu on TiB₂, the method is no better than predicting no change. The height is unchecked. Those pairs are all on TiB₂, ZrB₂ and HfB₂, so the other borides are unchecked, as are films of Sb, Bi and compounds.", "properties": {"work of adhesion": {"bar": "missed, with an error in a change of 1.21 J/m² where at most 0.45 was allowed, and 55% of signs right where 80% were needed", "least_change_taken_as_resolved": "1.3 J/m²"}}}, "known_limit": "The work to part is the strained film's, while the metal's surface energy is the unstrained one. The contact angle, the cap on the work of adhesion and any interface energy therefore mix the two, and may be biased where the strain changes the film's area by over 5%, as it does in this cell. The size of that bias wasn't calculated.", "warnings": ["This face's ending names its highest atoms, or an ionic crystal's highest cation, which needn't make up its whole outer plane.", "To fit the cell, the film is strained by over 7% in one direction, far more than a thick film would hold. The work to part is that strained film's, while the metal's surface energy, which sets the contact angle and caps the work of adhesion, is the unstrained one."], "caution": "Some of these results are doubtful; see the notes after them.", "work_of_adhesion_J_per_m2": 1.33, "work_to_part_J_per_m2": 1.85, "work_to_part_before_sides_relax_J_per_m2": 2.48, "work_to_part_by_PET_MAD_J_per_m2": 1.66, "given_back_as_sides_relax_J_per_m2": {"film": 0.37, "ceramic": 0.26}, "contact_angle_degrees": 0, "metal_surface_energy_J_per_m2": 0.66, "ceramic_surface_energy_mean_of_both_faces_J_per_m2": 2.19, "first_layer_above_highest_ceramic_atom_angstrom": 1.66, "first_layer_to_nearest_ceramic_atom": {"Mg–B": {"least_angstrom": 2.34, "mean_angstrom": 3.21, "film_atoms": 11, "film_atoms_near_the_least": 6, "near_means_within_angstrom": 0.35}, "Mg–Mg": {"least_angstrom": 2.86, "mean_angstrom": 3.04, "film_atoms": 11, "film_atoms_near_the_least": 10, "near_means_within_angstrom": 0.35}}, "in_the_top_angstrom_of_a_cell_of_the_bare_face": "2 Mg and 2 B", "area_angstrom2": 103.0, "film_principal_strains": [0.0995, -0.0303], "angle_as_laid_between_film_shortest_in_plane_bond_and_face_shortest_repeat_degrees": 16.9, "k_mesh": [3, 2, 1], "crystals": ["MgB₂ is indexed in P6/mmm, with a = 3.067 Å, c = 3.504 Å, as DFT relaxed it. It started from the Crystallography Open Database's entry 1000026, which PET-MAD relaxed first."], "structure_relaxed_by_PET_MAD": {"cell_angstrom": [[4.424, 8.069, 0.0], [-9.811, 5.379, 0.0], [0.0, 0.0, 28.962]], "elements": ["B", "B", "B", "B", "B", "B", "Mg", "Mg", "Mg", "B", "B", "B", "B", "B", "B", "Mg", "Mg", "Mg", "B", "B", "B", "B", "B", "B", "Mg", "Mg", "Mg", "B", "B", "B", "B", "B", "B", "Mg", "Mg", "Mg", "B", "B", "B", "B", "B", "B", "Mg", "Mg", "Mg", "B", "B", "B", "B", "B", "B", "Mg", "Mg", "Mg", "B", "B", "B", "B", "B", "B", "Mg", "Mg", "Mg", "B", "B", "B", "B", "B", "B", "Mg", "Mg", "Mg", "B", "B", "B", "B", "B", "B", "Mg", "Mg", "Mg", "B", "B", "B", "B", "B", "B", "Mg", "Mg", "Mg", "Mg", "Mg", "Mg", "Mg", "Mg", "Mg", "Mg", "Mg", "Mg", "Mg", "Mg", "Mg", "Mg", "Mg", "Mg", "Mg", "Mg", "Mg", "Mg", "Mg", "Mg", "Mg", "Mg", "Mg", "Mg", "Mg", "Mg", "Mg", "Mg", "Mg", "Mg", "Mg", "Mg", "Mg", "Mg", "Mg", "Mg", "Mg", "Mg", "Mg", "Mg", "Mg", "Mg", "Mg"], "positions_angstrom": [[-8.694, 5.648, 5.5], [-7.219, 8.338, 5.5], [-5.744, 11.028, 5.5], [-7.962, 6.982, 5.5], [-6.487, 9.672, 5.5], [-5.013, 12.361, 5.5], [-1.153, 11.126, 6.702], [-4.102, 5.747, 6.702], [-2.628, 8.437, 6.702], [-8.746, 6.545, 6.947], [-7.271, 9.234, 6.947], [-5.796, 11.924, 6.947], [-4.446, 12.932, 7.169], [-7.396, 7.553, 7.169], [-5.921, 10.243, 7.169], [-2.53, 3.136, 7.467], [-1.055, 5.825, 7.467], [0.42, 8.515, 7.467], [-7.4, 4.058, 7.817], [-5.925, 6.747, 7.817], [-4.45, 9.437, 7.817], [-5.966, 5.02, 8.002], [-4.492, 7.71, 8.002], [-3.017, 10.399, 8.002], [-0.973, 0.534, 8.265], [0.501, 3.223, 8.265], [1.976, 5.913, 8.265], [-4.415, 4.169, 8.505], [-2.94, 6.859, 8.505], [-1.465, 9.549, 8.505], [-0.002, 10.496, 8.795], [-2.952, 5.116, 8.795], [-1.477, 7.806, 8.795], [-7.831, 6.042, 9.152], [-6.356, 8.731, 9.152], [-4.881, 11.421, 9.152], [-2.918, 1.6, 9.34], [-1.443, 4.29, 9.34], [0.032, 6.979, 9.34], [-1.443, 2.54, 9.618], [0.032, 5.23, 9.618], [1.507, 7.92, 9.618], [-6.363, 3.487, 9.931], [-4.886, 6.176, 9.928], [-3.413, 8.868, 9.932], [0.02, 1.735, 10.181], [1.499, 4.428, 10.19], [2.971, 7.115, 10.199], [-9.803, 5.364, 10.475], [-8.32, 8.062, 10.462], [-6.848, 10.752, 10.487], [-3.396, 3.612, 10.717], [-1.92, 6.306, 10.714], [-0.449, 8.998, 10.72], [-3.908, 12.624, 11.066], [-6.849, 7.248, 11.049], [-5.38, 9.941, 11.075], [-6.856, 5.497, 11.35], [-5.381, 8.188, 11.358], [-3.909, 10.88, 11.371], [2.502, 9.13, 11.56], [-0.438, 3.746, 11.551], [1.03, 6.442, 11.554], [-5.348, 4.678, 11.835], [-3.874, 7.367, 11.836], [-2.402, 10.063, 11.844], [-5.34, 2.934, 12.103], [-3.857, 5.612, 12.086], [-2.386, 8.309, 12.099], [-8.822, 6.586, 12.318], [-7.334, 9.265, 12.382], [-5.861, 11.957, 12.439], [0.596, 10.177, 12.681], [-2.341, 4.791, 12.65], [-0.876, 7.49, 12.662], [-2.364, 3.055, 12.953], [-0.894, 5.749, 12.937], [0.562, 8.448, 12.961], [-2.881, 12.057, 13.186], [-5.833, 6.636, 13.162], [-4.333, 9.321, 13.179], [-0.853, 2.232, 13.544], [0.616, 4.922, 13.54], [2.061, 7.636, 13.546], [3.459, 8.622, 13.798], [0.548, 3.209, 13.764], [1.964, 5.948, 13.802], [-4.26, 4.112, 13.895], [-2.815, 6.795, 13.875], [-1.349, 9.541, 13.911], [-1.912, 12.59, 15.998], [-2.322, 8.415, 16.349], [1.073, 13.525, 16.414], [-4.538, 14.745, 15.284], [-4.238, 10.647, 15.868], [-0.974, 15.689, 15.914], [-6.645, 17.625, 14.838], [-6.598, 12.466, 15.588], [-3.378, 17.667, 15.465], [-8.205, 15.017, 14.925], [-9.722, 12.298, 14.908], [-1.063, 13.818, 18.536], [-1.893, 10.49, 18.414], [1.974, 14.967, 18.715], [-3.39, 15.95, 18.188], [-4.173, 12.67, 18.208], [-4.759, 9.09, 18.458], [-5.745, 18.152, 17.979], [-6.41, 14.748, 18.097], [-7.116, 11.213, 18.31], [1.106, 11.361, 18.323], [-9.356, 13.518, 17.979], [-0.836, 11.919, 20.9], [-1.552, 8.496, 20.9], [2.155, 13.142, 20.9], [-3.109, 14.12, 20.9], [-3.826, 10.697, 20.9], [-0.118, 15.343, 20.9], [-5.382, 16.321, 20.9], [-6.099, 12.898, 20.9], [-2.392, 17.543, 20.9], [-8.373, 15.098, 20.9], [-9.09, 11.675, 20.9], [-1.354, 13.794, 23.462], [-2.071, 10.371, 23.462], [1.636, 15.017, 23.462], [-3.628, 15.995, 23.462], [-4.345, 12.572, 23.462], [-5.062, 9.148, 23.462], [-5.901, 18.195, 23.462], [-6.618, 14.772, 23.462], [-7.335, 11.349, 23.462], [0.919, 11.593, 23.462], [-9.609, 13.55, 23.462]]}, "structure_relaxed_by_DFT": {"cell_angstrom": [[4.424, 8.069, 0.0], [-9.811, 5.379, 0.0], [0.0, 0.0, 28.962]], "elements": ["B", "B", "B", "B", "B", "B", "Mg", "Mg", "Mg", "B", "B", "B", "B", "B", "B", "Mg", "Mg", "Mg", "B", "B", "B", "B", "B", "B", "Mg", "Mg", "Mg", "B", "B", "B", "B", "B", "B", "Mg", "Mg", "Mg", "B", "B", "B", "B", "B", "B", "Mg", "Mg", "Mg", "B", "B", "B", "B", "B", "B", "Mg", "Mg", "Mg", "B", "B", "B", "B", "B", "B", "Mg", "Mg", "Mg", "B", "B", "B", "B", "B", "B", "Mg", "Mg", "Mg", "B", "B", "B", "B", "B", "B", "Mg", "Mg", "Mg", "B", "B", "B", "B", "B", "B", "Mg", "Mg", "Mg", "Mg", "Mg", "Mg", "Mg", "Mg", "Mg", "Mg", "Mg", "Mg", "Mg", "Mg", "Mg", "Mg", "Mg", "Mg", "Mg", "Mg", "Mg", "Mg", "Mg", "Mg", "Mg", "Mg", "Mg", "Mg", "Mg", "Mg", "Mg", "Mg", "Mg", "Mg", "Mg", "Mg", "Mg", "Mg", "Mg", "Mg", "Mg", "Mg", "Mg", "Mg", "Mg", "Mg", "Mg"], "positions_angstrom": [[-8.694, 5.648, 5.5], [-7.219, 8.338, 5.5], [-5.744, 11.028, 5.5], [-7.962, 6.982, 5.5], [-6.487, 9.672, 5.5], [-5.013, 12.361, 5.5], [-1.153, 11.126, 6.702], [-4.102, 5.747, 6.702], [-2.628, 8.437, 6.702], [-8.746, 6.545, 6.947], [-7.271, 9.234, 6.947], [-5.796, 11.924, 6.947], [-4.446, 12.932, 7.169], [-7.396, 7.553, 7.169], [-5.921, 10.243, 7.169], [-2.53, 3.136, 7.467], [-1.055, 5.825, 7.467], [0.42, 8.515, 7.467], [-7.4, 4.058, 7.817], [-5.925, 6.747, 7.817], [-4.45, 9.437, 7.817], [-5.966, 5.02, 8.002], [-4.492, 7.71, 8.002], [-3.017, 10.399, 8.002], [-0.973, 0.534, 8.265], [0.501, 3.223, 8.265], [1.976, 5.913, 8.265], [-4.415, 4.169, 8.505], [-2.94, 6.859, 8.505], [-1.465, 9.549, 8.505], [-0.002, 10.496, 8.795], [-2.952, 5.116, 8.795], [-1.477, 7.806, 8.795], [-7.831, 6.042, 9.152], [-6.356, 8.731, 9.152], [-4.881, 11.421, 9.152], [-2.918, 1.6, 9.34], [-1.443, 4.29, 9.34], [0.032, 6.979, 9.34], [-1.443, 2.54, 9.618], [0.032, 5.23, 9.618], [1.507, 7.92, 9.618], [-6.357, 3.483, 9.948], [-4.879, 6.172, 9.943], [-3.405, 8.867, 9.95], [0.024, 1.736, 10.177], [1.502, 4.428, 10.181], [2.975, 7.115, 10.188], [-9.778, 5.355, 10.5], [-8.298, 8.05, 10.49], [-6.824, 10.741, 10.505], [-3.38, 3.604, 10.726], [-1.903, 6.296, 10.722], [-0.431, 8.987, 10.731], [-3.899, 12.626, 11.071], [-6.841, 7.25, 11.064], [-5.372, 9.942, 11.082], [-6.818, 5.486, 11.347], [-5.349, 8.174, 11.351], [-3.874, 10.866, 11.36], [2.522, 9.116, 11.557], [-0.42, 3.736, 11.545], [1.055, 6.432, 11.55], [-5.316, 4.665, 11.846], [-3.843, 7.352, 11.85], [-2.366, 10.046, 11.859], [-5.31, 2.914, 12.121], [-3.831, 5.6, 12.102], [-2.356, 8.296, 12.118], [-8.791, 6.574, 12.338], [-7.303, 9.251, 12.386], [-5.827, 11.946, 12.445], [0.622, 10.166, 12.709], [-2.314, 4.778, 12.66], [-0.848, 7.477, 12.679], [-2.347, 3.048, 12.971], [-0.872, 5.744, 12.948], [0.587, 8.44, 12.979], [-2.843, 12.041, 13.173], [-5.791, 6.623, 13.164], [-4.297, 9.31, 13.173], [-0.822, 2.227, 13.574], [0.656, 4.913, 13.568], [2.103, 7.626, 13.578], [3.482, 8.622, 13.8], [0.569, 3.21, 13.772], [1.99, 5.944, 13.8], [-4.244, 4.101, 13.913], [-2.792, 6.779, 13.896], [-1.325, 9.523, 13.95], [-1.95, 12.637, 15.991], [-2.356, 8.382, 16.358], [1.058, 13.497, 16.424], [-4.516, 14.762, 15.305], [-4.262, 10.628, 15.86], [-1.007, 15.677, 15.947], [-6.633, 17.641, 14.862], [-6.546, 12.469, 15.6], [-3.333, 17.67, 15.464], [-8.182, 15.019, 14.994], [-9.696, 12.299, 14.94], [-1.082, 13.825, 18.54], [-1.921, 10.504, 18.4], [1.925, 14.961, 18.734], [-3.433, 15.952, 18.188], [-4.217, 12.656, 18.204], [-4.795, 9.107, 18.467], [-5.762, 18.174, 18.004], [-6.445, 14.717, 18.134], [-7.155, 11.221, 18.313], [1.107, 11.35, 18.335], [-9.391, 13.53, 17.97], [-0.826, 11.915, 20.908], [-1.543, 8.492, 20.908], [2.164, 13.138, 20.908], [-3.1, 14.116, 20.908], [-3.817, 10.693, 20.908], [-0.109, 15.339, 20.908], [-5.373, 16.317, 20.908], [-6.09, 12.894, 20.908], [-2.383, 17.539, 20.908], [-8.364, 15.094, 20.908], [-9.081, 11.671, 20.908], [-1.345, 13.79, 23.471], [-2.062, 10.367, 23.471], [1.645, 15.013, 23.471], [-3.618, 15.991, 23.471], [-4.336, 12.568, 23.471], [-5.052, 9.144, 23.471], [-5.892, 18.191, 23.471], [-6.609, 14.768, 23.471], [-7.326, 11.345, 23.471], [0.928, 11.589, 23.471], [-9.599, 13.546, 23.471]]}, "work_of_adhesion_is_capped": "The calculated work to part is larger than the metal's own work of cohesion, so the work of adhesion is the latter. The work to part is the interface's, and a margin of under about 0.1 J/m² doesn't settle which would break first.", "notes_on_the_results": {"warnings": ["The first layer's atoms have moved sideways against one another by 0.6 Å in rms, so that layer has turned or rearranged under the rest of the film, and the results are for that structure. In PET-MAD this placing takes 1.66 J/m² to part, against a median of 1.57 for all 16."]}, "run_times": ["search of a film's placings with PET-MAD (134 atoms): 99 s on 16 vCPUs (AMD EPYC).", "r²SCAN+rVV10 relaxation of a slab, 5 runs (44 to 134 atoms): 39 to 550 s each on 16 vCPUs (Intel Xeon)."]}